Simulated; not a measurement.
{"formula": "SrPd3Be2", "space_group": "P6/mmm", "property": "relaxed structure and formation energy", "method": {"name": "r²SCAN", "program": "dft", "known_error": "On alloys and other crystals with few anions or none in our tests, it missed measured formation enthalpies by 0.05 eV per atom and volumes by 1.5% on average. Its competing phases and elements may have used any of our builds. Put on one zero, their energies agreed within 0.13 meV per atom in nine of ten, but about one magnetic run in fifty ended in another state."}, "notes": ["A learned potential took the relaxation's first steps, and DFT finished it. No distortion of lower symmetry was looked for, except any that an order of spins or orbitals brings, so the crystal may be unstable against one.", "The hull is built from a list of measured and predicted phases of these elements, in the same method. Most of those were relaxed by a learned potential and then loosely by DFT, which in a few left the potential's cell as it was.", "In our tests the cohesive energies of 22 transition metals missed by 0.4 eV per atom on average, and a compound carries its elements' errors in proportion.", "The states at the Fermi level are averaged over about 0.1 eV.", "The formation energy is relative to fcc Sr (ferromagnetic in r²SCAN, unlike the real metal; the moments lower that metal by about 8 meV per Sr atom), fcc Pd (ferromagnetic in r²SCAN, unlike the real metal; the moments lower that metal by about 10 meV per Pd atom) and hcp Be.", "Our list of phases has no other structure of this formula, so none was compared."], "values": {"formation_energy_eV_per_atom": -0.605, "energy_above_hull_meV_per_atom": 0, "cohesive_energy_eV_per_atom": 4.22, "band_gap_eV": 0.0, "states_at_fermi_level_per_eV_per_atom": 0.29, "unenhanced_sommerfeld_coefficient_mJ_per_K2_per_mol_of_atoms": 0.68, "density_g_per_cm3": 7.5, "volume_Å3_per_atom": 15.67, "magnetic_order": "none", "dimensions_of_bonding": 3, "is_polar": false, "nearest_neighbours_Å": {"Pd–Be": 2.37, "Sr–Be": 3.24}, "neighbours": {"Sr": "6 Be at 3.24 Å, 12 Pd at 3.29 Å and 2 Sr at 3.45 Å", "Pd": "4 Be at 2.37 Å, 4 Pd at 2.80 Å and 4 Sr at 3.29 Å", "Be": "6 Pd at 2.37 Å, 3 Be at 3.24 Å and 3 Sr at 3.24 Å"}, "lowest_mixture_of_other_formulas": [{"formula": "PdBe", "space_group": "Pm-3m", "share_of_atoms": 0.593, "formation_energy_eV_per_atom": -0.576, "structure_is_from": "the Materials Project"}, {"formula": "Sr3Pd7Be2", "space_group": "R-3m", "share_of_atoms": 0.222, "formation_energy_eV_per_atom": -0.654, "structure_is_by_analogy": true}, {"formula": "Sr3Pd2", "space_group": "R-3", "share_of_atoms": 0.185, "formation_energy_eV_per_atom": -0.538, "structure_is_by_analogy": true}], "energy_above_that_mixture_meV_per_atom": -19}, "structure": {"cell": {"a": 5.609, "c": 3.451}, "sites": [["Sr", "1a", 0, 0, 0], ["Pd", "3g", 0.5, 0, 0.5], ["Be", "2c", "1/3", "2/3", 0]], "relaxed_in": "r²SCAN", "before_relaxation": {"source": "a guess, made by putting other elements into another crystal's structure, and relaxing or resizing it with learned potentials", "space_group": "P6/mmm", "cell": {"a": 5.625, "c": 3.45}, "sites": [["Sr", "1a", 0, 0, 0], ["Pd", "3g", 0.5, 0, 0.5], ["Be", "2c", "1/3", "2/3", 0]]}}, "notes_on_the_results": {"notes": ["The relaxed crystal is itself among the listed phases, one built by analogy with a form of SrPd₃Zn₂.", "No lower state came from starting with parallel spins.", "Its electrons could fill whole bands, but these overlap the next by at least 1.97 eV."]}, "run_times": {"relaxation_and_ground_state": ["The learned potential PET-MAD, first guess at the structure, which DFT may not use (6 atoms): 10 s on 4 vCPUs (AMD EPYC).", "r²SCAN single point, 5 runs (6 atoms): from 4 s (112 k-points, spin-polarised) to 5 s (490 k-points, spin-polarised, light settings) on 4 vCPUs (AMD EPYC), summing to 24 s.", "r²SCAN relaxation (6 atoms, 539 k-points, 5 steps): 6 s on 4 vCPUs (AMD EPYC).", "r²SCAN relaxation (6 atoms, 1,134 k-points, 4 steps): 7 s on 16 vCPUs (Intel Xeon).", "r²SCAN single point with band energies (6 atoms, 588 k-points, bands at 204 k-points): 6 s on 4 vCPUs (AMD EPYC).", "Together these used 4.9 vCPU-minutes."]}}